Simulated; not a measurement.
{"formula": "Na8AuHg2", "space_group": "C2/m", "property": "relaxed structure and formation energy", "method": {"name": "r²SCAN", "program": "our DFT code", "known_error": "On alloys and other crystals with few anions or none in our tests, it missed measured formation enthalpies by 0.05 eV per atom and volumes by 1.5% on average. Its competing phases and elements may have used any of our builds. Put on one zero, their energies agreed within 0.13 meV per atom in nine of ten, but about one magnetic run in fifty ended in another state."}, "notes": ["A learned potential took the relaxation's first steps, and DFT finished it. No distortion of lower symmetry was looked for, except any that an order of spins or orbitals brings, so the crystal may be unstable against one.", "The values with spin–orbit coupling rest on a further run, with no atom moved. All the others leave it out. In our tests on six compounds, our DFT code and VASP differed by 0.01 eV per atom on average in the coupling's effect on the formation energy.", "The hull is built from a list of measured and predicted phases of these elements, in the same method. Most of those were relaxed by a learned potential and then loosely by DFT, which in a few left the potential's cell as it was.", "In our tests the cohesive energies of 22 transition metals missed by 0.4 eV per atom on average, and a compound carries its elements' errors in proportion.", "The states at the Fermi level are averaged over about 0.1 eV.", "A label such as Na1 counts that element's sites, in the structure's order.", "The formation energy is relative to bcc Na, fcc Au and solid Hg.", "Our list of phases has no other structure of this formula, so none was compared."], "structure": {"cell": {"a": 17.948, "b": 5.152, "c": 7.124, "beta": 110.32}, "sites": [["Na", "4i", 0.0975, 0, 0.4328], ["Na", "4i", 0.1575, 0, 0.9489], ["Na", "4i", 0.2982, 0, 0.718], ["Na", "4i", 0.4803, 0, 0.2146], ["Au", "2a", 0, 0, 0], ["Hg", "4i", 0.3207, 0, 0.3046]], "relaxed_in": "r²SCAN", "before_relaxation": {"source": "a calculated one from the Alexandria database", "space_group": "C2/m", "cell": {"a": 17.884, "b": 5.275, "c": 7.18, "beta": 110.12}, "sites": [["Na", "4i", 0.101, 0, 0.4321], ["Na", "4i", 0.1567, 0, 0.9416], ["Na", "4i", 0.3033, 0, 0.7327], ["Na", "4i", 0.483, 0, 0.2188], ["Au", "2a", 0, 0, 0], ["Hg", "4i", 0.3192, 0, 0.3066]]}}, "values": {"formation_energy_eV_per_atom": -0.177, "energy_above_hull_meV_per_atom": 11, "cohesive_energy_eV_per_atom": 1.35, "band_gap_eV": 0.0, "states_at_fermi_level_per_eV_per_atom": 0.36, "unenhanced_sommerfeld_coefficient_mJ_per_K2_per_mol_of_atoms": 0.84, "density_g_per_cm3": 4.2, "volume_Å3_per_atom": 28.08, "magnetic_order": "none", "formation_energy_with_spin_orbit_eV_per_atom": -0.189, "band_gap_with_spin_orbit_eV": 0.0, "states_at_fermi_level_with_spin_orbit_per_eV_per_atom": 0.36, "dimensions_of_bonding": 3, "is_polar": false, "nearest_neighbours_Å": {"Na–Au": 2.97, "Na–Hg": 3.11}, "neighbours": {"Na1": "1 Au at 2.97 Å, 2 Hg at 3.22 Å and 6 Na at 3.35 to 3.56 Å", "Na2": "1 Au at 2.97 Å, 3 Hg (1 at 3.14 and 2 at 3.25 Å) and 6 Na at 3.40 to 3.48 Å", "Na3": "3 Hg (1 at 3.11 and 2 at 3.31 Å) and 10 Na at 3.40 to 3.94 Å", "Na4": "2 Au at 3.08 Å, 1 Hg at 3.15 Å and 8 Na at 3.35 to 3.89 Å", "Au": "8 Na (4 at 2.97 and 4 at 3.08 Å) [cube]", "Hg": "9 Na at 3.11 to 3.31 Å"}, "lowest_mixture_of_other_formulas": [{"formula": "Na8Hg3", "space_group": "R-3c", "share_of_atoms": 0.667, "formation_energy_eV_per_atom": -0.164, "structure_is_from": "the Materials Project"}, {"formula": "Na2Au", "space_group": "I4/mcm", "share_of_atoms": 0.273, "formation_energy_eV_per_atom": -0.284, "structure_is_from": "the Materials Project"}, {"formula": "Na", "share_of_atoms": 0.061}], "energy_above_that_mixture_meV_per_atom": 11}, "notes_on_the_results": {"notes": ["The relaxed crystal is itself among the listed phases, one from Alexandria.", "No moments survive from a start with parallel spins."]}, "run_times": {"relaxation_and_ground_state": ["The learned potential PET-MAD, first guess at the structure, which DFT may not use (11 atoms): 12 s on 4 vCPUs (Intel Xeon).", "Our DFT code, r²SCAN single point, 2 runs (11 atoms): 12 s (135 k-points, light settings) and 28 s (36 k-points, spin-polarised) on 4 vCPUs (Intel Xeon).", "Our DFT code, r²SCAN single point, 2 runs (11 atoms): 8 s (336 k-points) and 11 s (135 k-points, spin-polarised, light settings) on 16 vCPUs.", "Our DFT code, r²SCAN relaxation, 2 runs (11 atoms): 7 s (144 k-points, 5 steps) and 24 s (336 k-points, 4 steps) on 16 vCPUs.", "Our DFT code, r²SCAN single point with band energies (11 atoms, 160 k-points, bands at 233 k-points): 9 s on 16 vCPUs (AMD EPYC).", "Our DFT code, r²SCAN single point with density of states (11 atoms, 72 k-points, 576-point k-mesh for the density of states): 16 s on 16 vCPUs (Intel Xeon).", "Our DFT code, r²SCAN+SOC single point with density of states (11 atoms, 72 k-points, 576-point k-mesh for the density of states): 46 s on 16 vCPUs (Intel Xeon).", "Together these used 36 vCPU-minutes."]}}